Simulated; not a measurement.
{"property": "capture of carriers at a defect's level", "host": "4H-SiC", "formula": "SiC", "space_group": "P6_3mc", "defect": "B on a site of Si next to an interstitial F", "symbol": "B_Si–F_i", "level": "(-1/-2)", "lies_on": "the quasi-cubic site of Si", "method": "Every value is calculated by DFT, and not measured, in our plane-wave PAW DFT code. Each is under its method's name: the screened hybrid HSE06; DD-r²SCAN, which is r²SCAN with a share of 1/ε∞ = 0.151 of unscreened exact exchange; the middle-range hybrid HISS; or plain r²SCAN, whose gap is too narrow. The cell has 160 sites, on r²SCAN's lattice, with a shifted 2×2×2 k-mesh and smooth cutoffs centred on 510 eV (HSE06 and HISS) and 570 eV (DD-r²SCAN and r²SCAN). Each charge's start came from a search of many sites, shapes and spins in r²SCAN and HSE06, on an earlier build. HSE06 relaxed those starts. To find two states that a downhill path joins, one charge's structure is then given the other charge and relaxed. Each method relaxed both states at those spins, and followed each along the line through the minima, with closed shells kept unpolarised. Lower electronic states were searched for at both minima's structures, and not at the other points. The points take a looser SCF tolerance than the default, which moved a test's energy by under 0.2 meV. Where the carrier leaves its orbital on the defect, the difference of the two curves is extended as a straight line. Levels have Kumagai and Oba's correction (Phys. Rev. B 89, 195205), and count from that method's own band edges. The ions beyond the cell are added, as a second vibration that a point charge displaces, to the relaxation energies, Huang–Rhys factors, light, barriers and cross-sections. Cross-sections follow Alkauskas, Yan and Van de Walle (Phys. Rev. B 90, 075202), on each method's anharmonic curves. All take HSE06's electron–phonon coupling with the bands within 26 meV of the edge, uncorrected for the cell's charge, and a point charge's Sommerfeld factor at HSE06's harmonic mean mass. That analysis is by our own code. There is no spin–orbit coupling, dispersion term, vibrational entropy or narrowing of the gap by vibrations.", "lab_check": {"result": "This kind missed most of the marks that were set before it was compared with measurements. Only its levels passed. The figures are HSE06's, mostly for Si, Ge and GaN, and no gate oxide or silicon nitride was checked.", "levels": "Passed in HSE06 and DD-r²SCAN, and missed in the other two. 55 of 57 were found, and missed by 0.13 eV on average (10% of the gap), and by up to 0.67. DD-r²SCAN's missed by 0.13, HISS's by 0.18 and r²SCAN's by 0.28. Differences within a host missed by 0.14 eV, which is 90% of their mean size, though those over 0.2 eV had the right sign in 93% of pairs. The only three in oxides (Ga₂O₃ and ZnO) were all about 0.4 eV too shallow (34 to 71% of their depth). HSE06's gaps of GaN and AlN are 8% too narrow, and the other hybrids' 5 to 16% too wide. Oxides' gaps may be further off.", "relaxation_energies": "Missed. 20 were too large by 0.17 eV on average (53% of the measured mean), as an offset and not a factor, and the other hybrids' were larger still. In GaN about 0.07 eV of that comes from how the measured ones are defined. Changes within a host were good to 28%, and those over 0.1 eV had the right sign in 96% of pairs. Ten phonon energies were 37% too low, largely as they leave out the ions beyond the cell.", "light": "Missed. All 16 energies were too low, by 0.45 eV on average (17%; DD-r²SCAN's missed by 12% and HISS's by 11%) and by up to 1.3 in ZnO, though changes over 0.2 eV within a host all had the right sign. Ten widths in GaN were within 11% on average, but their order was unreliable.", "cross_sections": "Missed badly. 30 of 44 got a value. The 16 that release under three times their relaxation energy were off by a median factor of 10, and by up to 10⁵. The other 14 were off by a median factor of about 6,000, and by up to 10¹⁰ or more, nearly all too low, as were all 7 at attractive centres.", "barriers": "Missed. The cross-sections' own had a value for only 11, which missed by 0.02 eV on average, or as much as their size. Of the 16 classical barriers on the curves, 8 were under 0.1 eV, and the rest were 0.12 to 2.3 eV. So a high barrier or a small cross-section here doesn't show that the real capture is slow."}, "known_error": "A random sample, of 69 levels of 25 defects, was repeated in HSE06 in a cell about twice as large, at one k-point. In gaps over 2 eV the levels moved by 0.3% of the gap on average, the relaxation energies by 1.5% of their mean and the barriers by 5% of theirs. In narrower gaps those were 1.3%, 7% and 27%, the last mostly in a few cases. Cross-sections typically moved under twofold, but at worst by over 10⁵ (in Ge). By the later, fuller set of those repeats, about one in nine distances between the minima, and one in seven Huang–Rhys factors, moved by 10% or more. Searching 26 crossings in all coordinates changed their barriers by about 20% of their mean, and lowered 5 by over 0.1 eV. In a small cell, VASP's HSE06 repeated 172 sums of the two relaxation energies to 0.3% of their mean in the wider gaps, and to 0.5% in the narrower. In one more it ended in another electronic state, and was 55% higher. A barrier that rests on an extended curve is rough. Searching 61 defects again, with three times the random moves, found a lower state at 7 of their 183 stable charges (4%).", "definitions": "Q is the mass-weighted distance along the straight line from the higher charge's minimum (x = 0) to the lower's (x = 1). A charge's relaxation energy is its energy at the other's structure above its own minimum. Its phonon energy is from the cell's curvature along Q about that minimum, and its Huang–Rhys factor counts the phonons in its relaxation. A barrier on the curves is the least classical energy at which the two states meet, with the carrier at its band's edge. Tunnelling or a crossing off the line can make a real activation energy far lower, and a repulsive centre's field adds to it. Marcus's is (released − λ)²/4λ, for the mean relaxation energy λ, where the two are within twofold. A capture is inverted if it releases more than the final charge's relaxation energy. Light's energies are vertical ones, between the level and that band's edge. They're given where they lie in the gap and both charges keep the carrier on the defect, and don't show that it glows. A width is at half height, for a Gaussian. It takes one vibration along the line for all those in the cell, and so is narrower than they would give wherever soft and stiff ones both take part. A cross-section is for direct capture by many phonons alone, into one final structure, and is the coefficient over √(3kT/m), with the density-of-states mass. It leaves out capture through excited or hydrogen-like states, other vibrations, Auger capture and light, so a real one can be far larger. The carrier is taken to be in its band, though many oxides trap holes by themselves. A host's atom between the sites, with an empty site beside it, has sometimes just swung aside by about 1 Å, with its bonds whole. A small v is a vacancy.", "notes_with_values_in_HSE06_unless_they_name_another_method": ["Some of these results are doubtful; see the notes after them."], "band_gap_eV": {"HSE06": 3.14, "DD-r²SCAN": 3.5, "HISS": 3.68, "r²SCAN": 2.61}, "level_above_valence_band_eV": {"HSE06": 2.89, "DD-r²SCAN": 3.15, "HISS": 3.38, "r²SCAN": 2.55}, "distance_between_the_minima_u½Å": {"HSE06": 1.61, "DD-r²SCAN": 1.63, "HISS": 1.66, "r²SCAN": 1.6}, "longest_move_of_an_atom_Å": {"HSE06": 0.22, "DD-r²SCAN": 0.23, "HISS": 0.23, "r²SCAN": 0.23}, "part_of_each_relaxation_energy_from_ions_beyond_the_cell_eV": 0.09, "states": [{"charge": -1, "net_spin_μB": 1, "structure_in_HSE06": "One B lies 0.48 Å from a 4-fold site of Si, with 1 F at 1.38 Å and 3 C at 1.71 to 1.72 Å. One F lies 0.94 Å from a 4-fold site of Si, with 1 B at 1.38 Å, 3 C at 1.90 to 2.33 Å and 1 Si at 2.32 Å. Those two atoms are 1.38 Å apart.", "relaxation_energy_eV": {"HSE06": 0.71, "DD-r²SCAN": 0.72, "HISS": 0.78, "r²SCAN": 0.65}, "phonon_energy_meV": {"HSE06": 45, "DD-r²SCAN": 45, "HISS": 46, "r²SCAN": 43}, "Huang_Rhys_factor": {"HSE06": 15.0, "DD-r²SCAN": 15.0, "HISS": 16.0, "r²SCAN": 14.0}}, {"charge": -2, "net_spin_μB": 0, "structure_in_HSE06": "One C lies between the sites, with 3 Si at 1.75 to 1.82 Å and 1 F at 2.09 Å. One B lies 0.46 Å from a 4-fold site of Si, with 1 F at 1.37 Å and 3 C at 1.72 Å. A 4-fold site of C is empty, 1.07 Å from the C, 2.34 Å from the B and 1.03 Å from the F.", "relaxation_energy_eV": {"HSE06": 0.62, "DD-r²SCAN": 0.62, "HISS": 0.69, "r²SCAN": 0.54}, "phonon_energy_meV": {"HSE06": 43, "DD-r²SCAN": 42, "HISS": 44, "r²SCAN": 40}, "Huang_Rhys_factor": {"HSE06": 13.0, "DD-r²SCAN": 13.0, "HISS": 14.0, "r²SCAN": 12.0}}], "electron_capture": {"reaction": "B_Si–F_i(-1) + e⁻ → B_Si–F_i(-2)", "centre": "repulsive", "energy_released_eV": {"HSE06": 0.25, "DD-r²SCAN": 0.35, "HISS": 0.3, "r²SCAN": 0.06}, "barrier_on_the_curves_eV": {"HSE06": 0.06, "DD-r²SCAN": 0.03, "HISS": 0.06}, "Marcus's_barrier_eV": {"HSE06": 0.06, "DD-r²SCAN": 0.04, "HISS": 0.07, "r²SCAN": 0.12}, "absorbed_light_that_frees_the_carrier_eV": {"HSE06": 0.97, "DD-r²SCAN": 1.08, "HISS": 1.08, "r²SCAN": 0.71}, "direct_multiphonon_cross_section_at_300_K_cm²": {"HSE06": 9.2e-18, "DD-r²SCAN": 3e-17, "HISS": 9.4e-18, "r²SCAN": 7e-19}, "its_range_among_the_hybrids_in_decades": 0.5, "in_HSE06": {"coupling_eV_per_u½Å": 0.043, "coupling_taken_at": "B_Si–F_i(-2)", "Sommerfeld_factor_at_300_K": 0.014, "coefficient_at_300_K_cm³_per_s": 1.8e-10, "cross_section_cm²": {"150 K": 1.7e-18, "450 K": 2.1e-17}, "its_activation_energy_near_300_K_eV": 0.06}}, "hole_capture": {"reaction": "B_Si–F_i(-2) + h⁺ → B_Si–F_i(-1)", "centre": "attractive", "energy_released_eV": {"HSE06": 2.89, "DD-r²SCAN": 3.15, "HISS": 3.38, "r²SCAN": 2.55}, "barrier_rests_on_an_extended_curve_in": "HSE06, DD-r²SCAN, HISS and r²SCAN", "Marcus's_barrier_eV": {"HSE06": 1.85, "DD-r²SCAN": 2.28, "HISS": 2.37, "r²SCAN": 1.61}, "emitted_light_eV": {"HSE06": 2.17, "DD-r²SCAN": 2.43, "HISS": 2.6, "r²SCAN": 1.9}, "its_width_at_0_K_eV": {"HSE06": 0.47, "DD-r²SCAN": 0.47, "HISS": 0.49, "r²SCAN": 0.45}, "doubts_on_the_cross_section": "In HSE06 the capture releases over three times its relaxation energy, where one vibration gives far too little, and other routes usually take over. An attractive centre often captures much faster through its hydrogen-like states.", "direct_multiphonon_cross_section_at_300_K_cm²": {"HSE06": "under 1e-24", "DD-r²SCAN": "under 1e-24", "HISS": "under 1e-24", "r²SCAN": 2.8e-23}, "in_HSE06": {"coupling_eV_per_u½Å": 0.024, "coupling_taken_at": "B_Si–F_i(-1)", "Sommerfeld_factor_at_300_K": 27.0}}, "agreement_between_methods": {"the_level_lies": {"in the gap's upper half": "HSE06, DD-r²SCAN, HISS and r²SCAN"}, "the_lower_barrier_on_the_curves_is": {"the electron's": "HSE06, DD-r²SCAN, HISS and r²SCAN"}, "the_electron's_capture_is": {"not inverted": "HSE06, DD-r²SCAN, HISS and r²SCAN"}, "the_hole's_capture_is": {"inverted": "HSE06, DD-r²SCAN, HISS and r²SCAN"}, "range_of_λ_among_the_hybrids_as_percent_of_its_mean": 10}, "atoms_in_HSE06": {"orbital_that_takes_the_carrier": "By Löwdin's projections at x = 0.5 and one k-point, which can make like atoms differ, it has 53% on C4 (mostly p), and 10% on the half of the atoms that is furthest from the defect.", "bonds_and_near_distances_that_change_most_Å_from_-1_to_-2": ["Si5–C9 1.888 → 1.945", "Si4–C8 1.888 → 1.944", "Si3–C4 1.800 → 1.750", "C5–Si2 1.898 → 1.929", "C7–Si7 1.836 → 1.809", "C6–Si6 1.834 → 1.809"], "columns": "atom | place at x = 0, in Å from the defect's middle | move to x = 1, in Å | moments at x = 0 and 1, in μB | Bader charges likewise", "nearest_atoms": ["F1 | 0.63 0.26 -0.12 | -0.09 0.20 0.01 | 0.08 0.00 | -0.89 -0.92", "B1 | -0.63 -0.26 0.12 | 0.01 0.04 0.01 | 0.01 0.00 | 1.95 1.96", "C1 | -1.78 0.77 -0.62 | -0.04 0.00 0.00 | 0.00 0.00 | -2.72 -2.72", "C2 | -0.39 -1.78 -0.62 | 0.03 0.04 0.00 | 0.00 0.00 | -2.71 -2.71", "C3 | -0.42 -0.09 1.83 | 0.00 0.00 0.01 | 0.00 0.00 | -2.70 -2.71", "C4 | 1.94 1.30 -1.03 | 0.17 0.06 -0.12 | 0.47 0.00 | -2.17 -2.58", "Si1 | 2.94 0.05 -0.12 | -0.01 0.03 -0.04 | 0.04 0.00 | 2.88 2.85", "Si2 | 1.37 2.77 -0.12 | 0.04 -0.04 -0.04 | 0.04 0.00 | 2.88 2.85", "Si3 | 1.38 0.95 -2.70 | 0.01 0.00 0.01 | 0.08 0.00 | 2.87 2.84", "C5 | 1.26 2.64 1.77 | 0.01 -0.01 -0.01 | 0.00 0.00 | -2.84 -2.83", "C6 | 4.49 0.90 -0.71 | 0.04 -0.02 0.03 | 0.02 0.00 | -2.86 -2.86", "C7 | 2.89 3.67 -0.71 | 0.01 0.04 0.03 | 0.03 0.00 | -2.85 -2.86", "Si4 | 4.37 0.89 -2.61 | -0.07 0.02 0.05 | 0.02 0.00 | 2.85 2.82", "Si5 | 2.83 3.57 -2.61 | -0.01 -0.08 0.05 | 0.02 0.00 | 2.84 2.82", "Si6 | 5.95 -0.01 -0.08 | 0.03 -0.01 0.01 | 0.01 0.00 | 2.88 2.88", "Si7 | 2.84 5.39 -0.08 | 0.01 0.02 0.01 | 0.01 0.00 | 2.88 2.88", "C8 | 5.91 -0.01 -3.25 | -0.03 0.01 0.01 | 0.00 0.00 | -2.86 -2.85", "C9 | 2.82 5.34 -3.25 | -0.01 -0.03 0.01 | 0.00 0.00 | -2.86 -2.85"]}, "curves_in_HSE06": {"columns": "x | Q in u½Å | the cell's energy in eV above its own minimum, of B_Si–F_i(-1) | of B_Si–F_i(-2). Brackets mark a point that the curve leaves out, as one charge's electrons are changing their state there or before it, and a dash one that wasn't obtained.", "points": ["-2.07 | -3.33 | 2.550 | –", "-0.98 | -1.57 | 0.597 | (1.782)", "-0.47 | -0.76 | 0.140 | (1.084)", "0.00 | 0.00 | 0.000 | 0.533", "0.25 | 0.40 | 0.039 | 0.307", "0.50 | 0.80 | 0.157 | 0.139", "0.75 | 1.21 | 0.353 | 0.035", "1.00 | 1.61 | 0.626 | 0.000", "2.01 | 3.24 | 2.457 | 0.606", "2.52 | 4.06 | (3.751) | 1.409", "3.05 | 4.91 | – | 2.618"]}, "host_crystal": {"primitive_cell_Å": ["3.0779 0.0000 0.0000", "-1.5390 2.6655 0.0000", "0.0000 0.0000 10.0772"], "supercell_matrix": [[0, 4, 0], [2, -1, -1], [-5, -2, 0]], "nearest_image_Å": 12.3, "means_over_directions_in_r²SCAN": {"optical_permittivity": 6.64, "static_permittivity": 10.0, "mean_longitudinal_optical_phonon_meV": 121}, "masses_of_one_band_and_valley_in_HSE06": {"electron": {"density_of_states": 0.35, "harmonic_mean": 0.34}, "hole": {"density_of_states": 1.6, "harmonic_mean": 0.68}}}, "notes_on_the_results": {"notes_with_values_in_HSE06_unless_they_name_another_method": ["B_Si–F_i(-1) is never the lowest charge (a negative U), by at least 0.55 eV: 0 and -2 are equal at 2.21 eV from the valence band's edge, though their lowest states and its own aren't all on one kind of site.", "This B_Si–F_i(-2) lies 1.23 eV above the lowest that was found at that charge, and so is metastable. The level between the two charges' lowest states is at 1.66 eV from the valence band's edge.", "In the search for starts this pair at -2 lay above its separated parts at every Fermi level, so there it isn't bound, and would last only while they can't move."]}, "run_times": ["HSE06 relaxation and search for lower electronic states in our DFT code, 4 runs (161 atoms): 26 to 42 s each on one H100.", "HSE06 in our DFT code: both charges' relaxations, the points of both curves, and the searches for lower electronic states (161 atoms): 204 s on one H100.", "HSE06 relaxation of the perfect supercell, and band edges in the primitive cell, in our DFT code (160 atoms): 17 s on one H200.", "HSE06 electron–phonon couplings with the band edges in our DFT code (161 atoms): 157 s on one H100.", "DD-r²SCAN in our DFT code: both charges' relaxations, the points of both curves, and the searches for lower electronic states (161 atoms): 336 s on one H100.", "DD-r²SCAN relaxation of the perfect supercell, and band edges in the primitive cell, in our DFT code (160 atoms): 17 s on one H200.", "HISS in our DFT code: both charges' relaxations, the points of both curves, and the searches for lower electronic states (161 atoms): 309 s on one H100.", "HISS relaxation of the perfect supercell, and band edges in the primitive cell, in our DFT code (160 atoms): 24 s on one H200.", "r²SCAN in our DFT code: both charges' relaxations, the points of both curves, and the searches for lower electronic states (161 atoms): 1,403 s on 32 vCPUs (AMD EPYC 9755).", "r²SCAN relaxation of the perfect supercell, and band edges in the primitive cell, in our DFT code (160 atoms): 28 s on 32 vCPUs (AMD EPYC)."]}